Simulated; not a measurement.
{"formula": "Ba4Nb25O40", "space_group": "P2/m", "property": "orbital make-up of the electronic states", "method": {"name": "r²SCAN, with Löwdin's projections of the states", "program": "our DFT code", "known_error": "In our tests on 61 crystals, our DFT code and VASP agreed within 0.05 eV on a centre and 1 point on a share nine times in ten, but another choice of orbitals often changes a share by 10 to 60% of itself, and typically moves a centre by 0.1 eV, or by 0.3 for an early metal's d and 0.7 for a metal's p."}, "notes": ["Our DFT code projects the states on free atoms' orbitals, made orthogonal by Löwdin's method, and our own script averages over energy, so counts and shares are approximate.", "A shell's centre is the mean energy of the middle 80% of its filled states, over all its element's atoms, and its marks are the means around their 10% and 90% points. Its count includes its share of the bonds, so a formally empty shell has one too.", "What a shell has below the lowest energy that is counted, as in the 2s bands of N, O and F, is left out, so its count can be short.", "Energies are from the Fermi level, and states are counted down to −12 eV, or −17 for Ba 5p. A shell may have gaps between its marks, so its centre is a mean and needn't be a level. Weight in a distant band can pull a mark far out, and the centre too.", "Densities of states are of both spins, and are converged to about 5%, except beside narrow peaks and in dips. Those at the Fermi level are averaged over about 0.1 eV, so beside a steep edge they take in its tail.", "The rest of the states lies in shells that aren't named, such as most elements' outer s, or in no orbital, as between the atoms. Most metals' empty p shells aren't projected on, so their neighbours' counts and shares take in part of that weight.", "The empty d shell of Ba is projected on for the shares, and not for the counts.", "The d shell of Ba is wide enough to take in part of the neighbours' states, so its weight at the Fermi level can be too high.", "These states are calculated without spin–orbit coupling, which would split Ba 5p."], "values": {"filled_shells": {"Ba 5p": {"electrons_per_atom": 5.9, "centre_eV": -13.47, "lower_mark_eV": -13.7, "upper_mark_eV": -12.3}, "Nb 4d": {"electrons_per_atom": 3.3, "centre_eV": -3.79, "lower_mark_eV": -7.1, "upper_mark_eV": -0.7}, "O 2p": {"electrons_per_atom": 4.9, "centre_eV": -5.4, "lower_mark_eV": -7.1, "upper_mark_eV": -3.5}}, "states_at_the_fermi_level_per_eV_per_atom": 0.17, "mean_states_per_eV_per_atom_in_ranges_from_the_fermi_level": {"−1.5 to 0 eV": 0.28, "−0.3 to 0 eV": 0.17, "0 to 0.3 eV": 0.17, "0 to 1.5 eV": 0.28}, "shares_at_the_fermi_level_percent": {"Nb 4d": 77, "O 2p": 17, "Ba 5d": 1, "the rest": 5}, "states_at_the_fermi_level_per_eV_per_atom_of_its_element": {"Ba 5d": 0.021, "Nb 4d": 0.37, "O 2p": 0.05}}, "structure": {"cell": {"a": 6.617, "b": 4.105, "c": 33.146, "beta": 89.99}, "sites": [["Ba", "2m", 0.4978, 0, 0.301], ["Ba", "2m", 0.4997, 0, 0.1002], ["Nb", "1a", 0, 0, 0], ["Nb", "2m", 0.0001, 0, 0.7998], ["Nb", "2m", 0.0042, 0, 0.5995], ["Nb", "2n", 0.0988, 0.5, 0.1425], ["Nb", "2n", 0.0991, 0.5, 0.7418], ["Nb", "2n", 0.0993, 0.5, 0.9422], ["Nb", "2n", 0.102, 0.5, 0.3433], ["Nb", "2n", 0.1232, 0.5, 0.54], ["Nb", "2n", 0.2878, 0.5, 0.0199], ["Nb", "2n", 0.2881, 0.5, 0.2203], ["Nb", "2n", 0.2885, 0.5, 0.8196], ["Nb", "2n", 0.2917, 0.5, 0.6205], ["Nb", "2n", 0.2918, 0.5, 0.424], ["O", "2m", 0.1153, 0, 0.5408], ["O", "2m", 0.1134, 0, 0.141], ["O", "2m", 0.113, 0, 0.3414], ["O", "2m", 0.1136, 0, 0.7408], ["O", "2m", 0.1137, 0, 0.9409], ["O", "2m", 0.2916, 0, 0.4219], ["O", "2m", 0.2973, 0, 0.6237], ["O", "2m", 0.2958, 0, 0.0227], ["O", "2m", 0.2956, 0, 0.2228], ["O", "2m", 0.296, 0, 0.8225], ["O", "2n", 0.1863, 0.5, 0.479], ["O", "2n", 0.1963, 0.5, 0.6805], ["O", "2n", 0.1983, 0.5, 0.0803], ["O", "2n", 0.1987, 0.5, 0.8801], ["O", "2n", 0.1985, 0.5, 0.2805], ["O", "2n", 0.3979, 0.5, 0.3609], ["O", "2n", 0.4006, 0.5, 0.1606], ["O", "2n", 0.4036, 0.5, 0.5622], ["O", "2n", 0.4006, 0.5, 0.7602], ["O", "2n", 0.401, 0.5, 0.9604]], "relaxed_in": "r²SCAN", "starting_structure": "a calculated one from the Materials Project"}, "ground_state": {"method": "r²SCAN", "program": "our DFT code", "energy_above_hull_meV_per_atom": 24, "magnetic_order": "none"}, "notes_on_the_results": {"notes": ["Within 1.5 eV of the Fermi level the density of states, per eV and atom and averaged over about 0.1 eV, is highest (0.44) at the upper end of that range. Within 1.5 eV of the Fermi level it is lowest (0.16) at +0.10 eV."]}, "run_times": {"this_property": ["Our DFT code, r²SCAN single point with density of states, 2 runs (69 atoms, 162 k-points, 480-point k-mesh for the density of states): 12 to 18 min each on 16 vCPUs.", "Of these, the runs added for the analysis of the shells (methods run: r²SCAN) used 3.1 vCPU-hours.", "Of these, the runs added for the analysis of the Fermi level (methods run: r²SCAN) used 4.7 vCPU-hours.", "A calculation may also rest on runs that weren't added for it."]}}